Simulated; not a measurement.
{"formula": "V2O5", "space_group": "C2/m", "property": "a calculation that gave no result", "of": {"calculation": "a search for hops in a learned potential", "settings": {"ion": "O", "by": "vacancy"}}, "method": {"name": "a search for hops in a learned potential, for the crystal as relaxed in r²SCAN+rVV10", "program": "UPET 0.3.1, and the DFT code"}, "notes": ["The remaining notes are on the crystal's structure and ground state.", "The gap in r²SCAN+rVV10 is typically 20 to 30% too narrow, by our tests."], "caution": "The crystal's structure or ground state is in some doubt; see the notes after the results.", "structure": {"cell": {"a": 11.509, "b": 3.539, "c": 4.241, "beta": 90.38}, "sites": [["V", "4i", 0.1483, 0, 0.1091], ["O", "2a", 0, 0, 0], ["O", "4i", 0.1467, 0, 0.4811], ["O", "4i", 0.3186, 0, 0.9988]], "relaxed_in": "r²SCAN+rVV10", "starting_structure": "a calculated one from the Materials Project"}, "ground_state": {"method": "r²SCAN+rVV10", "program": "dft", "energy_above_hull_meV_per_atom": 15, "magnetic_order": "none"}, "notes_on_the_results": {"notes": ["No barrier is given for O by vacancies, since the search in the learned potential failed to reach the saddle of a hop that may decide the barrier, and a second search, in PET-OMat, gave no sound path either. So DFT had no sound path to calculate. The search ran in the learned potential PET-MAD, in a supercell of 63 atoms that repeats every 8.9 Å, with the crystal's lattice held. The vacancy and its saddles were then relaxed again in a cell of 315 atoms (16.2 Å), whose energies are given. The potential has no notion of charge. The vacancy is lowest at O2. It is 1.57 eV higher at O3. A plain vacancy at O1 isn't stable. Energies are counted from the vacancy's lowest form. The vacancy's lowest hops are one from O2 to O2, in which 2 atoms move together, by 2.64 and 2.64 Å, with its saddle at 0.75 eV; one from O2 to O2, of 2.97 Å, at 1.36 eV (1.97 in the smaller cell); one from O2 to O3, of 2.73 Å, at 1.57 eV; one from O2 to O2, in which 2 atoms move together, by 2.78 and 2.64 Å, at 1.57 eV; one from O2 to O2, of 3.54 Å along b, at 1.83 eV. Of 27 candidate hops, 13 were followed to a saddle, and 7 of those proved to be several hops in a row. As the potential relaxes them, without DFT, the hops that it followed to a saddle cross the crystal in the (2 0 −1) plane at 1.36 eV, which fails a check and may be far off. That figure doesn't count as a value. Halfway along, and roughly relaxed by the potential in the smaller cell, one hop whose saddle wasn't reached lies at 3.69 eV. The search broke down there, so that is no result. Its band had its highest image at 10.50 eV when given up, which is no result either. The search was then repeated with PET-OMat as the potential. As the potential relaxes them, without DFT, the hops that it followed to a saddle cross the crystal in the (2 0 −1) plane at 1.32 eV, which is at best an upper limit. That figure doesn't count as a value. Halfway along, and roughly relaxed by the potential in the smaller cell, 2 hops whose saddles weren't reached lie at 0.04 eV (though its saddle is probably over 0.30) and 1.61 eV. The search broke down there, so that is no result. Their bands had their highest images at 14.20 eV and 15.07 eV when given up, which is no result either. Every barrier, place, length and energy here, but the perfect crystal's, comes from structures that the learned potential relaxed and DFT didn't. Fixed settings of the search for hops, unless a run says otherwise: BFGS relaxes the defect's forms to 0.015 eV/Å or for 150 steps, whichever comes first. Each hop is first relaxed halfway along, in up to 5 of the roomiest ways past the atoms in between. Only hops that may bear on a barrier, and a few more, get a band, by one of those ways. Another way gets one only if its middle lies below that band's top, so a lower way can be missed. A band starts with 5 to 9 images between its ends, and has springs of 1 eV/Å² and the improved tangent. FIRE moves it to 0.3 eV/Å or for 25 steps, and then, with its top image climbing and looser limits for the others, to 0.04 eV/Å or for 80 steps. A band that passes a resting place is split there. A top image that hasn't settled is then moved on its own, by BFGS. A hop is given up if its ends relax to other places, if over 0.12 eV/Å is left on its top image, or if an atom jumps over 2.2 Å between images. In a larger cell BFGS relaxes each form and saddle to 0.01 eV/Å or for 110 steps, with a saddle kept from moving along its band. Any band still running 120 minutes into the search is stopped, and so is any relaxation at 180 minutes. Within one search, any second potential only recalculates the energies, with no atom moved, and its figures aren't given here.", "The remaining notes are on the crystal's structure and ground state.", "The crystal's relaxation began in space group P-1 with 14 atoms in the primitive cell, and ended within 0.03 Å of the higher symmetry of space group C2/m.", "The crystal lies 15 meV per atom above another structure of this formula, one from our own calculations in space group P4/n."]}, "run_times": {"this_calculation": ["The learned potential PET-MAD, relaxations and nudged elastic bands for a vacancy's hops, then single points of the smaller cell in PET-OMat (62 atoms, at least 13 paths, minima and saddles relaxed again with 314 atoms): 1.8 h on 16 vCPUs (AMD EPYC).", "The learned potential PET-OMat, relaxations and nudged elastic bands for a vacancy's hops, then single points of the smaller cell in PET-MAD (62 atoms, at least 6 paths, minima and saddles relaxed again with 314 atoms): 32 min on 16 vCPUs (AMD EPYC).", "Together these used 37 vCPU-hours."]}}